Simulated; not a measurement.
{"formula": "LaEu3Al8", "space_group": "R3m", "property": "relaxed structure and formation energy", "method": {"name": "r²SCAN", "program": "dft", "known_error": "On alloys and other crystals with few anions or none in our tests, it missed measured formation enthalpies by 0.05 eV per atom and volumes by 1.5% on average. Its competing phases and elements may have used any of our builds. Put on one zero, their energies agreed within 0.13 meV per atom in nine of ten, but about one magnetic run in fifty ended in another state."}, "notes": ["A learned potential took the relaxation's first steps, and DFT finished it. No distortion of lower symmetry was looked for, except any that an order of spins or orbitals brings, so the crystal may be unstable against one.", "The hull is built from a list of measured and predicted phases of these elements, in the same method. Most of those were relaxed by a learned potential and then loosely by DFT, which in a few left the potential's cell as it was.", "The states at the Fermi level are averaged over about 0.1 eV.", "A label such as Eu1 counts that element's sites, in the structure's order.", "Our list of phases has no other structure of this formula, so none was compared.", "r²SCAN puts Eu's filled 4f levels too high, which narrows the gap of a compound of divalent Eu or closes it, and its volume can be 5% too small.", "r²SCAN can choose the wrong magnetic order in a metal."], "caution": "Some of these results are doubtful; see the notes after them.", "values": {"formation_energy_eV_per_atom": -0.471, "energy_above_hull_meV_per_atom": 0, "cohesive_energy_eV_per_atom": 3.74, "band_gap_eV": 0.0, "states_at_fermi_level_per_eV_per_atom": 0.52, "unenhanced_sommerfeld_coefficient_mJ_per_K2_per_mol_of_atoms": 1.22, "density_g_per_cm3": 5.14, "volume_Å3_per_atom": 21.82, "magnetic_order": "ferrimagnetic", "kind_of_order_is_decided_in_this_method": false, "net_moment_μB_per_formula_unit": 7.22, "dimensions_of_bonding": 3, "is_polar": true, "nearest_neighbours_Å": {"Al–Al": 2.84, "Eu–Al": 3.32, "La–Al": 3.34}, "neighbours": {"La": "12 Al (9 at 3.34 and 3 at 3.35 Å) and 4 Eu at 3.50 Å", "Eu1": "12 Al (3 at 3.32, 3 at 3.34 and 6 at 3.35 Å), 3 Eu at 3.49 Å and 1 La at 3.50 Å", "Eu2": "12 Al at 3.34 Å and 4 Eu (1 at 3.47 and 3 at 3.49 Å)", "Eu3": "12 Al (9 at 3.34 and 3 at 3.36 Å), 1 Eu at 3.47 Å and 3 La at 3.50 Å", "Al1": "6 Al (3 at 2.85 and 3 at 2.86 Å), 3 La at 3.34 Å and 3 Eu at 3.34 Å [icosahedron]", "Al2": "6 Al (3 at 2.84 and 3 at 2.85 Å) and 6 Eu at 3.34 Å [icosahedron]", "Al3": "6 Al (5 at 2.85 and 1 at 2.86 Å), 4 Eu (1 at 3.34, 2 at 3.35 and 1 at 3.36 Å) and 2 La at 3.34 Å [icosahedron]", "Al4": "6 Al (1 at 2.84 and 5 at 2.85 Å), 5 Eu (1 at 3.32 and 4 at 3.34 Å) and 1 La at 3.35 Å [icosahedron]"}, "lowest_mixture_of_other_formulas": [{"formula": "EuAl2", "space_group": "Fd-3m", "share_of_atoms": 0.5, "formation_energy_eV_per_atom": -0.442, "structure_is_from": "the Materials Project"}, {"formula": "LaEuAl4", "space_group": "F-43m", "share_of_atoms": 0.5, "formation_energy_eV_per_atom": -0.499, "structure_is_from": "the Materials Project"}], "energy_above_that_mixture_meV_per_atom": -1}, "structure": {"cell": {"a": 5.701, "c": 27.912}, "sites": [["La", "3a", 0, 0, 0], ["Eu", "3a", 0, 0, 0.1254], ["Eu", "3a", 0, 0, 0.4999], ["Eu", "3a", 0, 0, 0.6243], ["Al", "3a", 0, 0, 0.3122], ["Al", "3a", 0, 0, 0.8126], ["Al", "9b", 0.1669, 0.8331, 0.396], ["Al", "9b", 0.1665, 0.8335, 0.8955]], "relaxed_in": "r²SCAN", "before_relaxation": {"source": "a guess, made by putting other elements into another crystal's structure, and relaxing or resizing it with learned potentials", "space_group": "R3m", "cell": {"a": 5.714, "c": 27.903}, "sites": [["La", "3a", 0, 0, 0], ["Eu", "3a", 0, 0, 0.1257], ["Eu", "3a", 0, 0, 0.4999], ["Eu", "3a", 0, 0, 0.6239], ["Al", "3a", 0, 0, 0.3122], ["Al", "3a", 0, 0, 0.8124], ["Al", "9b", 0.1672, 0.8328, 0.3958], ["Al", "9b", 0.1666, 0.8334, 0.8956]]}}, "notes_on_the_results": {"notes": ["The formation energy is relative to double hcp La, distorted bcc Eu (antiferromagnetic in r²SCAN) and fcc Al.", "The relaxed crystal is itself among the listed phases, one built by analogy with a form of Ca₃GdAl₈.", "The magnetic order is undecided, since the lowest states are too close to rank with confidence."]}, "run_times": {"relaxation_and_ground_state": ["The learned potential PET-OMat, first guess at the structure, which DFT may not use (12 atoms): 7 s on 4 vCPUs (Intel Xeon).", "r²SCAN single point, 7 runs (12 atoms, spin-polarised): from 13 s (108 k-points, light settings) to 47 s (196 k-points, light settings) on 4 vCPUs (Intel Xeon), summing to 3.3 min.", "r²SCAN single point, 15 runs (spin-polarised): from 10 s (12 atoms, 392 k-points) to 33 s (24 atoms, 196 k-points) on 16 vCPUs, summing to 5.0 min.", "r²SCAN relaxation (12 atoms, 196 k-points, spin-polarised, 4 steps): 23 s on 16 vCPUs (Intel Xeon).", "r²SCAN single point with band energies (12 atoms, 392 k-points, bands at 98 k-points, spin-polarised): 44 s on 16 vCPUs (Intel Xeon).", "Together these used 1.9 vCPU-hours."]}}